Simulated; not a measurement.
{"formula": "Li2PaF6", "space_group": "P-31m", "property": "band gap", "method": {"name": "HSE06, without phonons or spin–orbit coupling", "program": "dft", "known_error": "We have no test on such magnets, and in our tests on four magnetic dioxides of actinides HSE06 missed the measured gap by 0.3 eV on average."}, "notes": ["Spin–orbit coupling, which is left out, splits a partly filled f shell, and may change this gap markedly.", "The remaining notes are on the crystal's structure and ground state.", "Few compounds of Pa have been made, so a missing competing phase is likelier than usual.", "A partly filled 5f shell has several states in r²SCAN, and a calculation can end in one that is up to 0.1 eV per atom above the lowest, with another gap and another ranking of the magnetic orders.", "r²SCAN puts the filled 5f levels of protactinium too high and the empty ones too low, so the real gap may be much wider than r²SCAN's, as it was by 1.5 to 2 eV in our tests of three dioxides.", "r²SCAN can choose the wrong magnetic order, or give one to a crystal that really has none."], "caution": "The crystal's structure or ground state is in some doubt; see the notes after the results.", "structure": {"cell": {"a": 5.066, "c": 4.92}, "sites": [["Li", "2c", "1/3", "2/3", 0], ["Pa", "1b", 0, 0, 0.5], ["F", "6k", 0.3503, 0, 0.2311]], "relaxed_in": "r²SCAN", "starting_structure": "a calculated one from the Open Quantum Materials Database"}, "values": {"band_gap_eV": 3.81, "gap_type": "direct", "valence_top_at": "Γ", "conduction_bottom_at": "Γ", "least_direct_gap_eV": 3.81, "band_gap_with_spin_orbit_eV": null, "sizes_of_the_largest_moments_within_atomic_spheres_μB": {"Pa": 0.8}}, "ground_state": {"method": "r²SCAN", "program": "dft", "energy_above_hull_meV_per_atom": 0, "band_gap_eV": 1.76, "band_gap_with_spin_orbit_eV": 1.46, "magnetic_order": "ferromagnetic", "kind_of_order_is_decided_in_this_method": false}, "notes_on_the_results": {"notes": ["Both edges belong to the majority spin.", "HSE06 with spin–orbit coupling isn't set up here for magnets. The change that the coupling makes in r²SCAN would leave a gap of 3.51 eV, but what it does to this partly filled shell there needn't hold in HSE06.", "The remaining notes are on the crystal's structure and ground state.", "The ground state's moments on protactinium are the spins alone, without the orbital moments that spin–orbit coupling brings. The real moments on protactinium, and their order, may be quite different, or they may vanish.", "The magnetic order is undecided, since the lowest states are too close to rank with confidence.", "The gap depends on the order: in r²SCAN and on the same k-points, another state, with opposed spins and no net moment, has a gap that is 0.06 eV wider."]}, "run_times": {"this_property": ["HSE06 single point with band energies, 2 runs (9 atoms, 80 k-points, bands at 3 k-points, spin-polarised): 55 s to 1.7 min each on 16 vCPUs (Intel Xeon).", "PBEsol+U single point, 2 runs (9 atoms, 3×3×3 k-mesh, spin-polarised): 4 to 7 s each on 4 vCPUs (Intel Xeon).", "PBEsol+U search for the lowest filling of the orbitals (9 atoms, 3×3×3 k-mesh, spin-polarised, light settings): 13 s on 4 vCPUs (Intel Xeon).", "Together these used 43 vCPU-minutes."]}}